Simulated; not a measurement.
{"series": "Ni(CH3CH(CH2)NC(CH3)NCH(CH3)CH3)(iPr-amd)* → Ni(iPr-amd)* + CH3CH(CH2)NC(CH3)NCH(CH3)CH3* (iPr-amd is N,N'-diisopropylacetamidinate, C8H17N2), on the clean faces of conductors", "what_changes": "the face", "about": "These values are gathered from the members' own records, and the series may have further members that aren't given here. A pair of members is compared in the methods that have both. The methods disagree on it if two put it in opposite orders, each by more than any stated margin, and it's otherwise too close to tell if one is within that margin. Signs are counted likewise. A percentage is null where the mean size is within the margin. Agreement between methods doesn't show that they're right.", "quantities": [{"quantity": "the reaction's energy, in eV", "methods_and_checks": ["Plane-wave PAW DFT. rev-vdW-DF2 made the structures and vibrations, from starts that learned potentials proposed, and r²SCAN+rVV10, optB88-vdW and RPBE are single points on those structures. optB88-vdW is close kin to rev-vdW-DF2, so their agreement shows little, and RPBE has no dispersion, so it binds large fragments too weakly. A star marks what is adsorbed. Each fragment is alone in its cell on a clean face, where a film that grows is crowded and rough. Energies are electronic, with no zero-point energy unless they say so. Against 9 binding energies of H, O and small molecules on Ru, Rh and Ir, derived from measurements, the mean absolute error was 0.33 eV (29% of the mean size) in rev-vdW-DF2, 0.49 (43%) in r²SCAN+rVV10, 0.33 (29%) in optB88-vdW and 0.29 (25%) in RPBE. In rev-vdW-DF2, all of them were too strong. RPBE's error is mostly that of NH₃ and two alkanes, which it binds too weakly or not at all. In rev-vdW-DF2, 7 differences between them of over 0.2 eV (0.61 on average) were 25% off, and 100% had the right sign. So rev-vdW-DF2 missed our pass mark (0.2 eV and 25%, with differences under 50% off and 85% right in sign). Trends between faces are barely tested. No measured case had a halogen, a precursor or a large ligand, or was on Mo or a compound. In all 26 whole reactions that were checked against tabulated enthalpies (of metal halides, carbonyls and RuO₄), all four methods put the way from the gaseous precursor to the film too far uphill, by a mean 1.6 to 1.9 eV a molecule (47% to 57% of the mean size). Their spread doesn't show this error, and how it's shared among the steps is unknown."], "members": [{"member": "NiAl(110)", "rev-vdW-DF2": -0.16, "r²SCAN+rVV10": -0.15, "optB88-vdW": -0.14, "RPBE": -1.05}, {"member": "NiSi(010)", "note": "Ni(CH3CH(CH2)NC(CH3)NCH(CH3)CH3)(iPr-amd)* moves distant atoms of the slab by up to 0.42 Å, so its energy may include a change of the face itself. ", "rev-vdW-DF2": -1.76, "r²SCAN+rVV10": -1.89, "optB88-vdW": -1.6, "RPBE": -2.22}], "agreement": {"margin": 0.05, "all methods but RPBE": {"on_each_member's_sign": {"agree": 2, "disagree": 0}, "on_each_pair's_order": {"agree": 1, "disagree": 0}}, "all methods": {"on_each_member's_sign": {"agree": 2, "disagree": 0}, "on_each_pair's_order": {"agree": 1, "disagree": 0}}, "r²SCAN+rVV10 against rev-vdW-DF2": {"on_each_member's_sign": {"agree": 2, "disagree": 0}, "on_each_pair's_order": {"agree": 1, "disagree": 0}, "mean_difference": -0.06, "mean_absolute_difference_as_percent_of_the_mean_size": 7.3, "mean_absolute_difference_in_changes_between_members_as_percent_of_their_mean_size": 8.7}, "optB88-vdW against rev-vdW-DF2": {"on_each_member's_sign": {"agree": 2, "disagree": 0}, "on_each_pair's_order": {"agree": 1, "disagree": 0}, "mean_difference": 0.09, "mean_absolute_difference_as_percent_of_the_mean_size": 9.4, "mean_absolute_difference_in_changes_between_members_as_percent_of_their_mean_size": 8.7}, "RPBE against rev-vdW-DF2": {"on_each_member's_sign": {"agree": 2, "disagree": 0}, "on_each_pair's_order": {"agree": 1, "disagree": 0}, "mean_difference": -0.675, "mean_absolute_difference_as_percent_of_the_mean_size": 70.3, "mean_absolute_difference_in_changes_between_members_as_percent_of_their_mean_size": 26.9}}}, {"quantity": "the barrier, as the rise from the reactants to the highest of them, the top and the products, in eV", "methods_and_checks": ["Plane-wave PAW DFT. rev-vdW-DF2 made the structures and vibrations, from starts that learned potentials proposed, and r²SCAN+rVV10, optB88-vdW and RPBE are single points on those structures. optB88-vdW is close kin to rev-vdW-DF2, so their agreement shows little, and RPBE has no dispersion, so it binds large fragments too weakly. A star marks what is adsorbed. Each fragment is alone in its cell on a clean face, where a film that grows is crowded and rough. Energies are electronic, with no zero-point energy unless they say so. Against 15 barriers of small molecules on Ru, Rh, Ir and NiAl, derived from measurements (three are those of functionals that match molecular beams, one of them RPBE), the mean absolute error was 0.41 eV (46% of the mean size) in rev-vdW-DF2, 0.50 (55%) in r²SCAN+rVV10, 0.35 (39%) in optB88-vdW and 0.16 (18%) in RPBE. On average rev-vdW-DF2 put the 7 from the gas 0.56 eV (77%) too low, the 5 splittings on the surface 0.29 eV (31%) too low and the 3 recombinations 0.28 eV (22%) too high. In rev-vdW-DF2, 29 differences between them of over 0.2 eV (0.87 on average) were 58% off, and 86% had the right sign. So rev-vdW-DF2 missed our pass mark (0.2 eV and 25%, with differences under 50% off and 85% right in sign). RPBE met it. Trends between faces are barely tested. No measured case had a halogen, a precursor or a large ligand, or was on Mo or a silicide. In all 26 whole reactions that were checked against tabulated enthalpies (of metal halides, carbonyls and RuO₄), all four methods put the way from the gaseous precursor to the film too far uphill, by a mean 1.6 to 1.9 eV a molecule (47% to 57% of the mean size). Their spread doesn't show this error, and how it's shared among the steps is unknown."], "members": [{"member": "NiAl(110)", "rev-vdW-DF2": 0.33, "r²SCAN+rVV10": 0.26, "optB88-vdW": 0.29, "RPBE": 0.01}, {"member": "NiSi(010)", "note": "On the lowest proposed path DFT found no saddle, and its start relaxed straight to the products. Ni(CH3CH(CH2)NC(CH3)NCH(CH3)CH3)(iPr-amd)* moves distant atoms of the slab by up to 0.42 Å, so its energy may include a change of the face itself. ", "rev-vdW-DF2": 0.05, "r²SCAN+rVV10": 0.07, "optB88-vdW": 0.07, "RPBE": 0.12}], "agreement": {"margin": 0.05, "all methods but RPBE": {"on_each_member's_sign": {"agree": 1, "disagree": 0, "too_close_to_tell": 1}, "on_each_pair's_order": {"agree": 1, "disagree": 0}}, "all methods": {"on_each_member's_sign": {"agree": 0, "disagree": 0, "too_close_to_tell": 2}, "on_each_pair's_order": {"agree": 0, "disagree": 1}}, "r²SCAN+rVV10 against rev-vdW-DF2": {"on_each_member's_sign": {"agree": 1, "disagree": 0, "too_close_to_tell": 1}, "on_each_pair's_order": {"agree": 1, "disagree": 0}, "mean_difference": -0.025, "mean_absolute_difference_as_percent_of_the_mean_size": 23.7, "mean_absolute_difference_in_changes_between_members_as_percent_of_their_mean_size": 32.1}, "optB88-vdW against rev-vdW-DF2": {"on_each_member's_sign": {"agree": 1, "disagree": 0, "too_close_to_tell": 1}, "on_each_pair's_order": {"agree": 1, "disagree": 0}, "mean_difference": -0.01, "mean_absolute_difference_as_percent_of_the_mean_size": 15.8, "mean_absolute_difference_in_changes_between_members_as_percent_of_their_mean_size": 21.4}, "RPBE against rev-vdW-DF2": {"on_each_member's_sign": {"agree": 0, "disagree": 0, "too_close_to_tell": 2}, "on_each_pair's_order": {"agree": 0, "disagree": 1}, "mean_difference": -0.125, "mean_absolute_difference_as_percent_of_the_mean_size": 102.6, "mean_absolute_difference_in_changes_between_members_as_percent_of_their_mean_size": 139.3}}}]}